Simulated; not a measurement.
{"formula": "Cd2PdBr8", "space_group": "C2/m", "property": "Bader charges", "method": {"name": "r²SCAN+rVV10, with Bader's analysis of the density", "program": "our DFT code", "known_error": "In our tests on over 100 crystals, our DFT code's and VASP's mean charges of an element differed by 0.01 e in the median, and by about 0.3 e at most, in perchlorates, where our DFT code's match a calculation with all the electrons."}, "notes": ["Sites are numbered by element in the order of the structure's list, and are given only where an element's atoms differ by 0.05 e or more.", "A Bader charge is not an oxidation state: in a salt it's usually smaller, and in an alloy it also counts how the atoms share the space.", "Our own script averages the atoms' charges, and gives any maximum of the density on a bond between two like atoms of a non-metal or metalloid to those atoms."], "caution": "The crystal's structure or ground state is in some doubt; see the notes after the results.", "values": {"mean_charges_e": {"Cd": 1.04, "Pd": 0.68, "Br": -0.35}, "charges_of_unlike_sites_e": {"Br1": -0.28, "Br2": -0.49, "Br3": -0.3}, "mean_basin_volumes_Å3": {"Cd": 19.2, "Pd": 14.4, "Br": 34.2}}, "structure": {"cell": {"a": 13.833, "b": 7.104, "c": 6.739, "beta": 93.78}, "sites": [["Cd", "4i", 0.1542, 0, 0.4877], ["Pd", "2a", 0, 0, 0], ["Br", "4i", 0.1662, 0, 0.8767], ["Br", "4i", 0.3297, 0, 0.3909], ["Br", "8j", 0.0558, 0.2461, 0.2458]], "relaxed_in": "r²SCAN+rVV10", "starting_structure": "a calculated one from the Alexandria database"}, "ground_state": {"method": "r²SCAN+rVV10", "program": "our DFT code", "energy_above_hull_meV_per_atom": 74, "magnetic_order": "none"}, "notes_on_the_results": {"notes": ["The remaining notes are on the crystal's structure and ground state.", "In our tests on compounds of Rh, Ir, Pd, Pt or Au with oxygen or a halogen, so narrow a gap in r²SCAN+rVV10 was typically 45 to 65% narrower than HSE06's, which may itself be too wide."]}, "run_times": {"this_property": ["Our DFT code, r²SCAN+rVV10 single point with Bader charges (11 atoms, 135 k-points): 19 s on 16 vCPUs (Intel Xeon)."]}}